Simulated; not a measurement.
{"film": "amorphous In–Sn oxide (In:Sn = 5:1)", "defect": "one added H", "series": "Added H atoms in amorphous In–Sn oxide (In:Sn = 5:1), from site to site", "method": "Plane-wave PAW DFT in our DFT code, at the one k-point (¼, ¼, ¼) and at the film's own fixed lattice. r²SCAN found the structures, with the middle of a smooth cutoff at 330 eV in the searches and then at 540 eV. HSE06, DD-PBE0 and HISS are single points at those structures, at 510 eV. DD-PBE0 has 1/ε∞ = 0.242 of exact exchange, by the film's calculated ε∞, and HISS is a double range-separated hybrid. An even number of electrons was relaxed without spin, and then tested for a lower magnetic state in r²SCAN, but in the hybrids only at saddles with a narrow gap. \"HSE06, relaxed\" is no single point, but has each structure converged again in HSE06. At each charge DFT relaxed starting structures about the site, and for a full shell that stayed there a learned potential proposed more. The lowest form at the site was taken, which needn't be the lowest in the cell. Where hops were searched, it then settled, step by step, into any lower minimum that it reaches with its electrons kept, either over less than 0.2 eV or, if that minimum is no hop away, by a way no higher than its lowest hop. Values are for the settled form unless they say otherwise. H was searched throughout one sphere, of radius 3.5 Å about an O, so its forms lie at different places. At +1 it's a hydroxyl. At −1 it was searched as H⁻ on metal, and separately as a hydroxyl beside two electrons that metals trap within 4.2 Å of the H, and a level takes the lower of those in each method unless it says otherwise. That second search mostly began by drawing two metals together as the O between them made way, or by making room for a lone pair on any Sn, Sb or Ge. It had no learned potential, hops or settling, so how fast its form arises is unknown, and charge 0 wasn't started from it. A formation energy has the Fermi level at the conduction edge, counts O from ½O₂ and H from ½H₂ at rest, and has Kumagai and Oba's correction for a charge's images. A level (q/q′) is the Fermi level at which those charges tie. Levels are counted from the same method's conduction edge in the perfect cell, with its atoms at rest, so a negative one is in the gap and a positive one in the band. That edge is at Γ, from a 2×2×2 mesh. Electrons that spread over more than a quarter of the atoms are the band's, and give no value. Atoms' shares and charges, lengths and harmonic wavenumbers are r²SCAN's. A free energy adds the ideal gas and three modes for each atom that comes or goes, and no other change in the film's vibrations or edges. To see whether the glass itself had relaxed, each full shell's form was undone, with any missing O put back in the best of up to 25 holes. A form one hop away wasn't, and may include such a gain. It's the end of one of the lowest few hops, and others may end lower. A metal counts as bonded to O and to H within 2.65 and 2.45 Å for In and 2.6 and 2.35 Å for Sn. A bond to O is broken or made if it passes that by 0.15 Å on both sides. Coordinates are in Å from the O, the vacant site, the H or the middle of two H.", "film's_making": "The film is modelled by 6 cubic and periodic cells of 155 atoms, with no surface and no hydrogen of their own. They're fully oxidised (In at +3, Sn at +4), so no cation dopes them, and they have no carriers. A learned potential cooled each from a melt, at 30 K/ps from 1,900 to 700 K, at no pressure. Its cations began mixed at random, and cells so small can't show whether they would separate. 3 more of this film's cells were dropped for beginning to crystallise. r²SCAN relaxed the cells to zero pressure, though a cube keeps a shear stress, mostly of 1 to 2 GPa, and aged them: it put a vacancy (neutral, and +2) or a proton at each O, or a hydride beside each metal atom, relaxed, undid that and relaxed again, and kept forms that were over 0.04 eV lower with no O–O or metal–metal bond. A wider search can still find lower ones. A sputtered or ALD film isn't made so, and its structure may differ.", "known_errors": "A random sample of defects was repeated, across some tens of amorphous oxides of In or Sn with various other cations. At the same structures, 34 r²SCAN levels differed in VASP by 0.03 eV, and 70 formation energies by 0.05 (root mean squares; 2 and 4% of the gap). From each method's conduction edge, 136 levels lay on average 0.53 eV higher in r²SCAN than in the RPA with G₀W₀'s edge, and 0.38 higher in HSE06 (20 and 14% of G₀W₀'s gap). DD-PBE0's and HISS's differed from the RPA's by 2 and 4% of it (root mean squares), though their gaps are 19 and 23% wider. None of those was a one-electron level, or that of a hydroxyl's own search. At 16 sites in ten oxides with other cations than In, Ga and Zn, about 50% more starts were added to r²SCAN's search for a hydroxyl at −1. Fourteen kept their energy within 0.05 eV. One came out 0.09 eV higher, and one 0.74 lower, which lowers its level by about a third of r²SCAN's gap. The following tests are of the same methods in amorphous In–Ga–Zn oxides. At 34 sites r²SCAN's search was repeated with twice the effort and another seed. Of their 60 forms, 49 kept their energy within 0.05 eV. Seven came out lower, by up to 0.4 eV (about 30% of r²SCAN's gap), and four higher, by up to 0.75. Forms in five compositions were relaxed again in cells eight times as large, in r²SCAN at the lower cutoff and with no new search. Some bare vacancies then gave their electrons to the band, and fell by 0.4 to 1.5 eV (30% of r²SCAN's gap or more), so the small cell can hold forms that a film wouldn't. They were all three neutral ones whose filled level lay within 0.3 eV of the conduction edge, three of 13 from there to 0.7, and seven of nine at +1 within 0.6, but none of 13 deeper forms. With electrons kept at the defect, 39 levels moved by 0.05 eV (root mean square; 4% of that gap), and 81 formation energies by 0.06, but 20 others, in which more than five atoms move over 0.5 Å, by 0.18 (15%). Those tests were made before the hydroxyl was searched at −1. With about twice the starts its energy stayed within 0.05 eV at 17 of 24 sites, fell at six, by up to 0.3 eV (about 25% of r²SCAN's gap), and rose at one, by 0.4. A site then also starts from the whole cell's other minima, which lowered about one in eight, by a median of 0.3 eV and up to 1.2. Others may be missed by as much. In cells eight times as large, 20 forms with two electrons trapped beside one H were relaxed again too. Five of the nine whose filled level lay over r²SCAN's conduction edge or within 0.3 eV of it gave them to the band, but none of 11 deeper ones. With their electrons kept, their levels moved by 0.05 eV (root mean square; 3% of r²SCAN's gap). With the hydroxyl, 13 r²SCAN levels differed in VASP by 0.02 eV (2% of the gap), and 11 lay on average 0.57 eV over the RPA's, HSE06's 0.36 over, DD-PBE0's 0.04 under and HISS's 0.06 over (19, 12, 1 and 2% of G₀W₀'s gap). The correction for images puts its whole charge at the H, which by a model of two point charges lowers its level by about 0.02 eV.", "lab_check": "Nothing that this method gives for defects in this film has been checked against measurements. Against six measured amorphous oxides with Sn or Mg, HSE06's gaps were on average 31% too narrow, and HISS's and DD-PBE0's 12 and 15% off (root mean squares). What follows is of the same method in oxides of In, Ga and Zn alone. We found no measured thermodynamic level or formation energy of this defect in an amorphous film, so those and their trends with composition are unchecked. r²SCAN and HSE06 make H a shallow donor in crystalline ZnO, In₂O₃ and β-Ga₂O₃, as H or muonium is observed to be, while DD-PBE0 and HISS put its (+1/−1) level 0.3 eV under β-Ga₂O₃'s conduction edge. In dense amorphous InGaZnO₄ each method makes the lowest H⁺ stabler than the lowest H⁻ up to the conduction edge, in all eight cells, and in HSE06 no neutral atom was stable at any of 58 sites, as measured carriers and muons imply. A hydroxyl beside two trapped electrons, which was searched after that check, is stabler than the cell's lowest H⁺ at the edge in one of them in DD-PBE0 and HISS, and in none in r²SCAN or HSE06. With no bar set, H⁻'s filled level there (at the 50 or so sites where it stood out from the valence band) was on average 27% shallower in HSE06 than a measured state that grows with H but may be OH's, and 3 to 6% deeper in HISS and DD-PBE0. Five of hydrogen's harmonic wavenumbers in crystalline ZnO and In₂O₃ were 5.3% from measured ones in r²SCAN (root mean square, with the stretches' anharmonicity taken out), which just misses our bar of 5%. HSE06's gap of amorphous InGaZnO₄ is 21% under measured ones, and DD-PBE0's and HISS's are 8 to 9% over.", "cell": {"atoms": "In50 Sn10 O95", "side_Å": 12.59, "film's_density_g/cm³": 6.92}, "site": "cell 2, site 76, an O that was chosen at random, apart from its cell's others", "cell's_gap_eV": {"r²SCAN": 0.84, "HSE06": 1.75, "DD-PBE0": 2.36, "HISS": 2.68, "HSE06, relaxed": 1.82}, "calculated_static_permittivity_in_the_correction": 17.0, "charges": [{"charge": "+1", "starting_structures": "58, of which 11 went to another place or bonding", "hydrogen_is": "a hydroxyl", "hydrogen": [{"nearest_O_Å": 0.974, "next_O_Å": 1.95, "between_those_O_Å": 2.56, "nearest_O's_metals": "Sn at 2.08 Å (6 O), In at 2.21 Å (6 O), In at 2.43 Å (7 O)", "Bader_charge_e": 0.6}], "from_the_chosen_site_Å": 3.46, "film's_change": {"furthest_move": "O by 0.23 Å"}, "atoms_within_3.5_Å_xyz": "H 0.00 0.00 0.00; O -0.03 -0.94 -0.25; O 1.49 1.08 -0.61; O -1.97 0.57 0.81; In 0.87 -0.45 -2.21; Sn -1.94 -1.44 0.38; Sn 1.82 1.12 1.60; O 0.19 0.51 2.74; O -0.98 0.60 -2.58; In 1.55 -2.36 0.92; O -0.68 -2.41 1.79; O 2.54 -0.71 1.78; O 0.76 2.92 1.27; O 2.01 -2.18 -1.44; O -0.94 3.10 -1.14; Sn 1.34 3.12 -0.67", "H's_wavenumbers_cm⁻¹": [3572, 886, 830], "formation_energy_eV": {"r²SCAN": -1.25, "HSE06": -1.17, "DD-PBE0": -0.9, "HISS": -0.83, "HSE06, relaxed": -1.12}, "of_which_the_images'_correction_in_r²SCAN_eV": 0.09, "to_add_for_a_free_energy_eV": {"for its H, against 0.05 bar of H₂": {"100 °C": 0.44, "250 °C": 0.57}}}, {"charge": "0", "searched_without": "any start from the hydroxyl beside trapped electrons, which with one electron may be a form too, and the lowest", "starting_structures": "2, of which 2 gave electrons to the conduction band", "no_form": "r²SCAN found none here, and the hybrids weren't tried."}, {"charge": "−1", "searched_as": "H⁻ on metal", "starting_structures": "45, of which 3 went to another place or bonding and 22 gave electrons to the conduction band", "hydrogen_is": "H on metal", "hydrogen": [{"nearest_O_Å": 2.134, "its_metals": "In at 1.83 Å (5 O), Sn at 1.95 Å (5 O)", "Bader_charge_e": -0.39}], "from_the_chosen_site_Å": 2.22, "film's_change": {"furthest_move": "O by 0.53 Å", "move_over_0.5_Å": "1 O", "bonds_broken": "1 Sn–O"}, "atoms_within_3.5_Å_xyz": "H 0.00 0.00 0.00; In -0.03 0.52 1.75; Sn 1.40 0.67 -1.19; O -1.46 1.24 -0.93; O 1.77 -1.28 -0.82; O 1.81 1.39 0.81; O -2.17 -0.43 1.64; O -1.50 -1.66 -1.76; O -0.51 -2.84 0.68; In -2.35 -1.90 0.19; O 0.56 -1.20 2.76; O 0.59 0.35 -3.03; In 0.40 -2.93 -1.23; Sn -2.88 1.34 0.50; O 0.98 2.74 -1.41; In -1.58 0.35 -2.82; O -1.62 2.20 1.90", "H's_wavenumbers_cm⁻¹": [1383, 1122, 729], "highest_filled_Kohn–Sham_level_with_over_8%_on_H,_where_near_or_over_the_valence_edge_eV": {"r²SCAN": -0.56, "HSE06": -1.33, "DD-PBE0": -1.94, "HISS": -2.14, "HSE06, relaxed": -1.39}, "formation_energy_eV": {"r²SCAN": 2.24, "HSE06": 2.11, "DD-PBE0": 1.84, "HISS": 1.69, "HSE06, relaxed": 2.06}, "of_which_the_images'_correction_in_r²SCAN_eV": 0.08, "to_add_for_a_free_energy_eV": {"for its H, against 0.05 bar of H₂": {"100 °C": 0.32, "250 °C": 0.44}}}, {"charge": "−1", "searched_as": "a hydroxyl beside two trapped electrons", "starting_structures": "130, of which 106 gave electrons to the conduction band, 5 went to another place or bonding and 2 trapped their charge elsewhere in the film. The structure given was relaxed from a minimum of another search in this cell", "hydrogen_is": "a hydroxyl", "hydrogen": [{"nearest_O_Å": 1.021, "next_O_Å": 1.5, "between_those_O_Å": 2.5, "nearest_O's_metals": "Sn at 2.02 Å (6 O), In at 2.43 Å (7 O), In at 2.46 Å (7 O)", "Bader_charge_e": 0.63}], "trapped_electrons": {"of_the_highest_filled_level": "Sn with 4 O has 22% (and gains 1.00 e), In with 6 O has 5% (and gains 0.17 e)", "closest_of_those_metals": "Sn–In at 3.15 Å, against 3.47 in the perfect film"}, "from_the_chosen_site_Å": 3.21, "film's_change": {"furthest_move": "O by 2.38 Å", "move_over_0.5_Å": "8 O, 2 Sn and 2 In", "bonds_broken": "7 In–O and 4 Sn–O", "bonds_made": "9 In–O and 1 Sn–O"}, "atoms_within_3.5_Å_xyz": "H 0.00 0.00 0.00; O 0.28 0.87 -0.45; O -0.12 -1.23 0.84; Sn 1.46 0.51 -2.06; O -2.54 0.73 -0.01; O 0.11 1.54 2.17; Sn 1.72 -2.10 0.47; In -2.22 -1.21 1.16; In -1.16 2.48 0.72; In 2.02 1.70 1.03; In 0.40 -0.48 2.82; O 2.33 -0.60 1.83; O 2.90 -0.62 -0.78; O -2.50 -1.98 -0.76; O -1.47 0.56 -2.91; O 1.46 -1.33 -2.82; O 2.57 2.02 -1.12", "H's_wavenumbers_cm⁻¹": [2607, 1300, 1023], "trapped_electrons'_Kohn–Sham_level_eV": {"r²SCAN": -0.14, "HSE06": -0.7, "DD-PBE0": -1.29, "HISS": -1.3, "HSE06, relaxed": -0.78}, "formation_energy_eV": {"r²SCAN": 1.57, "HSE06": 1.28, "DD-PBE0": 1.01, "HISS": 0.85, "HSE06, relaxed": 1.23}, "of_which_the_images'_correction_in_r²SCAN_eV": 0.05, "relaxed_at_+1,_in_r²SCAN_at_the_lower_cutoff": {"over_the_form_given_at_+1_eV": 0.32, "film's_furthest_atom_from_its_first_place_Å": 1.64}}], "level_(+1/−1)_from_the_conduction_edge_eV": {"r²SCAN": 1.41, "HSE06": 1.22, "DD-PBE0": 0.95, "HISS": 0.84, "HSE06, relaxed": 1.17}, "that_level_with_each_form_at_−1_eV": {"searched as H⁻ on metal": {"r²SCAN": 1.74, "HSE06": 1.64, "DD-PBE0": 1.37, "HISS": 1.26, "HSE06, relaxed": 1.59}, "searched as a hydroxyl beside two trapped electrons": {"r²SCAN": 1.41, "HSE06": 1.22, "DD-PBE0": 0.95, "HISS": 0.84, "HSE06, relaxed": 1.17}}, "stable_charge_at_the_conduction_edge,_before_any_hop": {"r²SCAN": "+1", "HSE06": "+1", "DD-PBE0": "+1", "HISS": "+1", "HSE06, relaxed": "+1"}, "those_methods_agree_on_it": true, "notes": ["In the second form at −1, in r²SCAN, the highest filled level lies over the conduction edge or within 0.3 eV of it, so in a larger cell the band may take its electrons.", "In the second form at −1, the film doesn't go back once the defect is undone, but in r²SCAN stays 0.07 eV over where it began."], "note_on_the_runs": "A run of rough relaxations has up to four, with the time of all and the steps of the longest.", "run_times": ["rough r²SCAN relaxations of a search, in our DFT code, 67 runs (155 to 156 atoms): 47 to 2,401 s each on 4 vCPUs (AMD EPYC, AMD EPYC 9755, Intel Xeon).", "relaxations with a learned potential, and not DFT, 2 runs (156 atoms): 8 to 12 s each on one shared H100.", "r²SCAN relaxation and single point, in our DFT code, 5 runs (155 to 156 atoms): 138 to 326 s each on 8 vCPUs (AMD EPYC, AMD EPYC 9755, Intel Xeon).", "single points in HSE06, DD-PBE0, HISS, with the search for lower states, in our DFT code, 2 runs (156 atoms): 943 to 1,077 s each on 16 vCPUs (AMD EPYC, AMD EPYC 9755).", "HSE06 relaxation and single point, in our DFT code, 2 runs (156 atoms): 470 to 480 s each on 16 vCPUs (Intel Xeon).", "r²SCAN force constants by finite differences, in our DFT code, 3 runs (156 atoms): 259 to 505 s each on 8 vCPUs (AMD EPYC, AMD EPYC 9755, Intel Xeon).", "the molecule H₂ in each method, in our DFT code (2 atoms): 97 s on 8 vCPUs (AMD EPYC).", "single points in HSE06, DD-PBE0, HISS, with the search for lower states, in our DFT code, 2 runs (155 to 156 atoms): 41 to 45 s each on one H100.", "HSE06 relaxation and single point, in our DFT code, 2 runs (155 to 156 atoms): 20 to 27 s each on one H100.", "single points in r²SCAN, HSE06, DD-PBE0, HISS, with the search for lower states, in our DFT code (155 atoms): 3,562 s on 32 vCPUs (AMD EPYC 9755).", "single points in HSE06, with the search for lower states, in our DFT code (155 atoms): 1,175 s on 32 vCPUs (AMD EPYC 9755)."]}